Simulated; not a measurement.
{"formula": "Li3TcO4", "space_group": "Pmmn", "property": "effective masses", "method": {"name": "r²SCAN without spin–orbit coupling or phonons, as the bare bands' conductivity masses, averaged over each edge's carriers at 300 K", "program": "The DFT code and BoltzTraP2 26.3.1", "known_error": "We have no test on magnets or on bands as narrow as its holes', whose masses depend strongly on the functional, and whose real carriers often hop as small polarons."}, "notes": ["A carrier's mass is the harmonic mean over directions.", "The distance to the next band is the least at one k-point, among the states within 0.1 eV of the edge.", "The masses are averaged over magnetic domains.", "The moments are held in their order, which a real crystal may have lost at 300 K. Another order, even of nearly the same energy, can halve or double a heavy mass.", "The remaining notes are on the crystal's structure and ground state.", "r²SCAN can choose the wrong magnetic order, or give one to a crystal that really has none."], "caution": "Some of these results are doubtful; see the notes after them.", "structure": {"origin_choice": 2, "cell": {"a": 4.029, "b": 6.856, "c": 5.866}, "sites": [["Li", "2a", 0.25, 0.25, 0.1784], ["Li", "4e", 0.25, 0.5078, 0.6643], ["Tc", "2b", 0.25, 0.75, 0.165], ["O", "2a", 0.25, 0.25, 0.8342], ["O", "2b", 0.25, 0.75, 0.8526], ["O", "4e", 0.25, 0.5205, 0.3232]], "relaxed_in": "r²SCAN", "starting_structure": "a calculated one from the Open Quantum Materials Database"}, "values": {"electron_mass_mₑ": 2.7, "electron_masses_by_direction_mₑ": {"along a": 1.0, "along b": 8.0, "along c": 37}, "electron_density_of_states_mass_mₑ": 9.6, "effective_density_of_conduction_states_at_300_K_per_cm3": 7.4e+20, "distance_to_the_next_conduction_band_of_its_spin_eV": 0.0, "hole_mass_mₑ": 14, "hole_masses_by_direction_mₑ": {"along c": 9.3, "along a": 17, "along b": 23}, "hole_density_of_states_mass_mₑ": 15, "effective_density_of_valence_states_at_300_K_per_cm3": 1.5e+21, "distance_to_the_next_valence_band_of_its_spin_eV": 0.0}, "ground_state": {"method": "r²SCAN", "program": "dft", "energy_above_hull_meV_per_atom": 0, "magnetic_order": "antiferromagnetic"}, "notes_on_the_results": {"notes": ["Two bands of one spin meet at the conduction bottom, to within 5 meV.", "The gap of these bands, 1.62 eV, is well under HSE06's, 3.01, so their edges may be other states than the real ones, or have other shapes.", "The magnetic cell is twice as large as the crystal's primitive cell. That folds the bands, so the next band can be the same one, brought from another wavevector.", "The remaining notes are on the crystal's structure and ground state.", "Without a U, the gap in r²SCAN of a compound with moments on an open d shell can be several times too narrow."]}, "run_times": {"this_property": ["r²SCAN single point with band energies, 6 runs (32 atoms, 120 k-points, spin-polarised): from 18 s (bands at 53 k-points) to 87 s (bands at 264 k-points) on 16 vCPUs, summing to 4.6 min.", "BoltzTraP2, band interpolation and Boltzmann transport (32 atoms, 16 bands, 570 irreducible k-points): 10 s on 4 vCPUs (Intel Xeon).", "Together these used 74 vCPU-minutes."]}}